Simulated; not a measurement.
{"material": "amorphous SiO₂/largely crystalline HfO₂ with an oxide layer of 50% Mg and 50% W, at 3.6×10¹⁴ cations/cm²", "family": "thinner and thicker dipole layers between amorphous silica and largely crystalline hafnia", "design": {"dopant": "Mg", "codopant": "W", "share": 50, "cations": 4}, "added_cations_1e14_per_cm2": {"Mg": 1.81, "W": 1.81}, "method": "Learned potentials made this structure. NEP89 quenched the two films, and PET-MAD relaxed them, and then, with every mass set to 25 u, melted the middle of the stack at 5000 K, held it at 3200 K for 4.5 ps, cooled it to 1400 K in 9 ps and then to 100 K, and relaxed it. r²SCAN at 500 eV (PAW, Γ point, dipole correction) then relaxed it for up to 12 steps, towards 0.12 eV/Å. Atoms tagged 0 stayed where the potentials put them, and those tagged 2 moved as one body. The undoped stacks' and crystalline oxides' values were calculated beforehand in the DFT code, with the same PAW files. A threshold shift is the vacuum step of a blank, which is the same stack with a layer of HfO₂, less this stack's. The blank's layer has as many cations as this one. What HSE06 adds to the blank is taken from a blank with eight. No cell was tested for whether bonds still join the silica to the hafnia.", "check_against_measurements": "At this dose the method failed its check. With La, Al and Y, mean shifts from the blank were 0.165 V off, where predicting no shift gives 0.166, though the three came out in the measured order. From the stack with no layer, which wasn't the check's zero, they were 0.05 V off. The measured values were interpolated or scaled from other doses, and the other elements and quantities are unchecked at this one. Measured with Mg alone, in other stacks: −0.2 V (Ritzenthaler et al., ICICDT 2015) and −0.5 V (Sato et al., VLSI Symposium 2008), both at unknown doses. No measured shift was compared for W.", "limits": "There is no silicon channel, gate metal or fixed charge, and the layer was put at the interface by hand. The potentials have no explicit long-range electrostatics. PET-MAD's energies favour large dipoles more than r²SCAN's do, so it probably exaggerates differences between layers. The slab's free faces can set its gap. The melt's height is fixed by an assumed volume for each oxide, which the added thickness mostly repeats.", "note": "This is one small glass. Its step scatters from glass to glass by 0.6 to 1.2 V, depending on the layer, so only the mean of many is a prediction. A state's shares are as the DFT code divides it among the atoms, and another division would give other shares.", "zero_of_the_shifts": "The blank only adds HfO₂ to HfO₂, which should shift nothing, yet its vacuum step lies 0.21 ± 0.05 V from that of the stack with no layer, for an unknown cause. So the zero of these shifts is unsure by about that much, and those from the blank were mostly more negative than the measured ones.", "threshold_shift_of_all_cells_V": {"mean": -0.209, "standard_error": 0.069, "cells": 128, "mean_from_the_stack_with_no_layer": 0.004}, "r2SCAN": {"vacuum_step_hafnia_less_silica_eV": 0.996, "slab_gap_eV": 2.83, "highest_filled_state_shares": {"Si": 0.0, "O": 0.96, "Hf": 0.04, "W": 0.0, "Mg": 0.0}, "lowest_empty_state_shares": {"Si": 0.36, "O": 0.63, "Hf": 0.0, "W": 0.0, "Mg": 0.02}, "threshold_shift_V": -2.343, "largest_force_left_eV_per_angstrom": 0.622, "dopants": {"Mg": {"effective_coordination_number": 3.32, "oxygen_bond_angstrom": 2.053, "share_of_its_oxygens_on_Si": 0.57, "share_of_its_oxygens_on_Hf": 0.57}, "W": {"effective_coordination_number": 4.47, "oxygen_bond_angstrom": 1.828, "share_of_its_oxygens_on_Si": 0.2, "share_of_its_oxygens_on_Hf": 0.7}}, "Si_O_Si_bridges": 44, "oxygens_on_one_Si": 8, "O_O_bonds": 0}, "structure_from_the_learned_potentials": {"cell_angstrom": [10.5, 10.5, 28.0], "elements": "Si O Si O O Si Si O Si O O O O Si O Si O O O O Si O Si O O Si Si Si O O O O Si O O Si O O O Si O O O Si O Si O O O O O O O Si Si O O O O O O O Si Si Si O Si O O Si O O Hf Hf Hf Hf Hf O O O Hf Hf O Hf Hf O O O O O O Hf O O O O O O Hf Hf O Hf O O O O O O Hf O O O Hf O Hf O Hf Hf O O O O O Hf O Hf O O O O O Hf Hf O Hf Hf O O O O O O O O O O O W O O O O O Mg Mg W", "tags": "111100101001000000000101111000010101001010100010101100110001111111110011222122222111221121121212111112121112121222121121221212121221122121112122111111111111", "positions_angstrom": [[6.827, 4.725, 9.083], [5.878, 2.703, 11.489], [0.588, 9.488, 11.927], [8.485, 7.228, 14.669], [0.617, 8.298, 5.802], [5.634, 7.336, 8.482], [4.65, 3.241, 10.598], [6.863, 6.361, 8.932], [9.847, 7.282, 13.784], [8.092, 10.269, 7.878], [0.619, 5.64, 5.937], [5.13, 7.966, 9.883], [3.835, 1.949, 5.311], [0.667, 4.243, 6.767], [4.625, 6.351, 7.656], [8.202, 0.136, 6.283], [4.425, 3.103, 7.553], [7.179, 9.641, 5.471], [0.771, 4.534, 8.366], [8.822, 2.155, 8.512], [4.677, 1.736, 8.391], [5.347, 4.288, 9.54], [8.435, 2.931, 7.145], [10.081, 7.067, 9.551], [6.816, 4.94, 15.578], [2.926, 5.521, 11.408], [3.388, 9.163, 13.476], [1.352, 7.004, 6.397], [7.817, 1.752, 6.16], [5.42, 7.312, 5.31], [9.778, 3.491, 6.445], [10.295, 0.396, 11.749], [3.579, 0.453, 5.954], [8.469, 2.425, 11.897], [2.006, 3.444, 6.335], [5.17, 7.719, 11.521], [9.753, 10.49, 5.803], [1.272, 7.04, 8.031], [6.624, 7.186, 12.013], [5.799, 8.831, 5.876], [3.614, 10.114, 14.754], [2.869, 7.014, 5.849], [1.988, 9.495, 12.698], [7.788, 0.97, 8.926], [6.238, 1.427, 8.715], [0.658, 9.84, 6.299], [7.678, 4.526, 10.507], [2.009, 0.063, 5.744], [0.016, 4.778, 10.723], [0.725, 9.852, 7.908], [8.069, 0.369, 10.367], [5.8, 7.522, 16.494], [3.978, 0.544, 7.532], [3.627, 3.347, 6.157], [0.19, 4.926, 12.33], [0.986, 9.02, 10.356], [5.976, 8.555, 7.469], [4.214, 4.76, 5.558], [7.401, 4.099, 7.668], [3.413, 7.738, 14.304], [1.759, 5.497, 12.578], [3.984, 1.986, 9.825], [7.266, 3.498, 11.847], [0.662, 5.683, 9.51], [8.721, 0.82, 11.792], [3.458, 4.004, 11.338], [0.598, 8.402, 8.935], [6.936, 4.363, 13.123], [4.566, 9.791, 5.393], [4.319, 6.324, 6.053], [10.037, 8.468, 12.636], [2.153, 6.032, 10.086], [6.925, 4.542, 21.158], [9.512, 2.789, 22.257], [4.262, 9.792, 22.25], [5.986, 6.454, 18.3], [9.515, 9.789, 22.254], [8.366, 1.043, 22.682], [5.516, 6.29, 20.674], [2.794, 6.291, 20.869], [1.678, 4.542, 21.161], [2.553, 5.853, 14.73], [1.155, 2.143, 16.637], [3.032, 1.078, 16.367], [9.512, 6.288, 22.256], [5.556, 4.545, 22.633], [1.631, 7.896, 19.069], [0.006, 3.642, 13.203], [0.306, 8.044, 22.623], [9.641, 8.764, 17.675], [6.409, 1.196, 19.049], [1.679, 8.043, 21.153], [6.815, 4.512, 18.94], [8.364, 4.542, 22.685], [4.314, 4.989, 14.41], [0.305, 4.538, 22.631], [4.101, 6.505, 11.778], [9.499, 3.451, 18.131], [7.927, 4.222, 17.143], [0.76, 2.863, 18.528], [9.167, 3.097, 15.584], [6.928, 8.037, 21.155], [4.403, 5.005, 18.342], [2.792, 2.794, 20.873], [1.717, 4.57, 19.005], [1.193, 0.944, 19.04], [2.722, 6.668, 16.573], [0.267, 2.784, 20.675], [5.612, 3.435, 14.924], [8.046, 6.288, 20.863], [4.465, 10.226, 17.189], [5.513, 2.8, 20.674], [6.929, 1.042, 21.155], [2.791, 9.793, 20.862], [0.776, 9.529, 18.367], [5.555, 1.044, 22.622], [8.143, 8.164, 16.605], [5.915, 9.9, 18.456], [8.366, 8.035, 22.682], [7.973, 6.264, 17.443], [8.041, 2.794, 20.868], [3.115, 8.046, 22.68], [6.893, 8.162, 18.993], [4.262, 2.794, 22.259], [1.514, 4.241, 15.238], [1.676, 1.042, 21.155], [6.661, 1.611, 14.67], [3.115, 1.04, 22.681], [4.256, 7.729, 18.428], [0.264, 9.793, 20.669], [5.556, 8.042, 22.626], [3.904, 8.446, 16.312], [5.195, 2.997, 18.583], [3.115, 4.545, 22.69], [4.264, 6.293, 22.259], [2.804, 6.269, 18.531], [5.514, 9.788, 20.666], [2.058, 9.612, 16.864], [9.521, 6.058, 12.615], [7.104, 9.958, 16.808], [0.271, 6.287, 20.676], [6.242, 2.972, 16.902], [0.306, 1.037, 22.629], [8.038, 9.789, 20.873], [7.905, 0.041, 12.91], [3.548, 2.115, 18.027], [0.724, 1.309, 14.277], [0.325, 2.84, 14.975], [4.519, 9.003, 12.278], [3.969, 2.368, 15.276], [0.678, 6.888, 14.523], [6.198, 9.111, 14.447], [8.908, 9.715, 15.204], [8.25, 6.534, 11.076], [6.776, 6.196, 14.073], [7.314, 10.408, 14.718]]}, "structure_after_r2SCAN": {"cell_angstrom": [10.5, 10.5, 28.0], "elements": "Si O Si O O Si Si O Si O O O O Si O Si O O O O Si O Si O O Si Si Si O O O O Si O O Si O O O Si O O O Si O Si O O O O O O O Si Si O O O O O O O Si Si Si O Si O O Si O O Hf Hf Hf Hf Hf O O O Hf Hf O Hf Hf O O O O O O Hf O O O O O O Hf Hf O Hf O O O O O O Hf O O O Hf O Hf O Hf Hf O O O O O Hf O Hf O O O O O Hf Hf O Hf Hf O O O O O O O O O O O W O O O O O Mg Mg W", "tags": "111100101001000000000101111000010101001010100010101100110001111111110011222122222111221121121212111112121112121222121121221212121221122121112122111111111111", "positions_angstrom": [[6.859, 4.745, 9.078], [5.992, 2.694, 11.423], [0.849, 9.702, 11.845], [8.84, 7.746, 14.75], [0.617, 8.298, 5.802], [5.634, 7.336, 8.482], [4.717, 3.273, 10.62], [6.863, 6.361, 8.932], [10.168, 7.58, 13.846], [8.092, 10.269, 7.878], [0.619, 5.64, 5.937], [5.191, 8.049, 9.847], [3.835, 1.949, 5.311], [0.667, 4.243, 6.767], [4.625, 6.351, 7.656], [8.202, 0.136, 6.283], [4.425, 3.103, 7.553], [7.179, 9.641, 5.471], [0.771, 4.534, 8.366], [8.822, 2.155, 8.512], [4.677, 1.736, 8.391], [5.387, 4.298, 9.525], [8.435, 2.931, 7.145], [10.173, 7.185, 9.571], [7.541, 5.355, 15.407], [3.061, 5.656, 11.363], [3.645, 9.594, 13.339], [1.352, 7.004, 6.397], [7.817, 1.752, 6.16], [5.42, 7.312, 5.31], [9.778, 3.491, 6.445], [10.435, 0.512, 11.558], [3.579, 0.453, 5.954], [8.63, 2.453, 11.766], [2.006, 3.444, 6.335], [5.272, 7.903, 11.5], [9.753, 10.49, 5.803], [1.272, 7.04, 8.031], [6.694, 7.397, 12.058], [5.799, 8.831, 5.876], [3.91, 10.626, 14.534], [2.869, 7.014, 5.849], [2.265, 9.916, 12.534], [7.788, 0.97, 8.926], [6.238, 1.427, 8.715], [0.658, 9.84, 6.299], [7.755, 4.529, 10.456], [2.009, 0.063, 5.744], [0.078, 4.998, 10.768], [0.725, 9.852, 7.908], [8.102, 0.354, 10.349], [6.163, 7.711, 16.325], [3.978, 0.544, 7.532], [3.627, 3.347, 6.157], [0.368, 5.195, 12.359], [1.211, 9.084, 10.323], [5.976, 8.555, 7.469], [4.214, 4.76, 5.558], [7.401, 4.099, 7.668], [3.663, 8.195, 14.208], [1.918, 5.767, 12.525], [4.005, 2.044, 9.832], [7.391, 3.468, 11.771], [0.748, 5.759, 9.472], [8.859, 0.851, 11.709], [3.623, 4.136, 11.412], [0.657, 8.45, 8.971], [7.148, 4.394, 13.007], [4.566, 9.791, 5.393], [4.319, 6.324, 6.053], [10.409, 8.722, 12.696], [2.293, 6.005, 9.98], [7.547, 5.08, 21.052], [10.134, 3.327, 22.15], [4.884, 10.329, 22.143], [6.562, 6.938, 18.209], [10.136, 10.327, 22.148], [8.987, 1.58, 22.576], [6.138, 6.828, 20.567], [3.416, 6.829, 20.763], [2.3, 5.08, 21.054], [2.943, 6.245, 14.732], [1.66, 2.497, 16.516], [3.606, 1.602, 16.228], [10.133, 6.826, 22.15], [6.178, 5.083, 22.526], [2.267, 8.454, 18.977], [0.168, 3.915, 13.218], [0.928, 8.582, 22.516], [10.29, 9.371, 17.64], [6.879, 1.671, 18.92], [2.3, 8.58, 21.046], [7.4, 4.991, 18.835], [8.986, 5.08, 22.578], [4.863, 5.586, 14.521], [0.927, 5.075, 22.524], [4.171, 6.715, 11.747], [10.231, 4.108, 17.96], [8.522, 4.704, 17.062], [1.454, 3.412, 18.4], [9.586, 3.358, 15.632], [7.549, 8.575, 21.048], [4.992, 5.548, 18.293], [3.413, 3.332, 20.766], [2.349, 5.131, 18.891], [1.865, 1.494, 18.942], [3.231, 7.138, 16.505], [0.889, 3.322, 20.568], [6.154, 3.953, 14.818], [8.668, 6.826, 20.756], [5.03, 10.776, 16.963], [6.135, 3.338, 20.567], [7.551, 1.58, 21.048], [3.413, 10.331, 20.755], [1.445, 10.1, 18.305], [6.176, 1.581, 22.515], [8.78, 8.694, 16.711], [6.314, 10.356, 18.406], [8.987, 8.573, 22.576], [8.519, 6.759, 17.374], [8.663, 3.332, 20.762], [3.737, 8.584, 22.573], [7.506, 8.695, 18.819], [4.884, 3.331, 22.153], [1.985, 4.533, 15.015], [2.298, 1.58, 21.049], [7.151, 1.951, 14.674], [3.737, 1.578, 22.574], [4.877, 8.36, 18.303], [0.886, 10.331, 20.562], [6.178, 8.58, 22.519], [4.432, 8.972, 16.103], [5.752, 3.506, 18.486], [3.736, 5.083, 22.583], [4.886, 6.83, 22.152], [3.412, 6.826, 18.458], [6.136, 10.326, 20.56], [2.665, 10.097, 16.763], [9.735, 6.34, 12.726], [7.54, 10.327, 16.774], [0.893, 6.825, 20.569], [6.767, 3.497, 16.806], [0.927, 1.575, 22.522], [8.66, 10.327, 20.766], [8.066, 0.126, 12.885], [4.031, 2.762, 17.856], [0.974, 1.626, 14.155], [0.704, 3.125, 14.928], [4.733, 9.296, 12.132], [4.522, 2.819, 15.054], [0.99, 7.158, 14.597], [6.306, 9.511, 14.628], [9.277, 10.208, 15.155], [8.224, 6.405, 11.395], [6.826, 6.994, 14.555], [7.606, 10.734, 14.737]]}, "run_times": ["melt and quench of 2 cells with the learned potential PET-MAD, 64 runs (156 atoms): 2,168 to 6,032 s each on 4 vCPUs (AMD EPYC, Intel Xeon).", "r²SCAN relaxation, 128 runs (156 atoms): 76 to 901 s each on 16 vCPUs (AMD EPYC, Intel Xeon).", "HSE06 single point, 4 runs (156 atoms): 387 to 695 s each on 16 vCPUs (AMD EPYC)."]}